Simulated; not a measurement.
{"formula": "AgCuZnSiTe4", "space_group": "I-4", "property": "point defect", "of": {"defect": "Te vacancy"}, "method": {"name": "HSE06 supercell at one k-point, with the atoms held where r²SCAN+rVV10 left them after a search in PBEsol, and corrected for its size", "program": "VASP 6.6.1, with our DFT code for the band gap and the permittivities, our DFT code for the step to the valence-band top, and pydefect 0.10.1 for the correction", "known_error": "Seven anion vacancies' levels were 0.5 eV from measured ones on average. Any check of this hybrid's levels against measurement, here or in the notes, used r²SCAN's step from the supercell's highest filled level to the valence-band top. None was repeated with the hybrid's own step, which is used here. That step is calculated in our DFT code, and is taken to be the same in VASP."}, "notes": ["The remaining notes are on the crystal's structure and ground state.", "The ground state's two gaps alone don't show whether spin–orbit coupling has inverted the bands.", "r²SCAN+rVV10 puts Cu's and Ag's filled d levels too high, so such a compound's gap is typically 0.6 to 1.1 eV too narrow, and can close.", "With spin–orbit coupling a gap in r²SCAN+rVV10 is usually too narrow, unless the bands are inverted, so it needn't be nearer the real one than the gap without."], "caution": "Some of these results are doubtful; see the notes after them.", "structure": {"cell": {"a": 6.038, "c": 12.176}, "sites": [["Ag", "2a", 0, 0, 0], ["Cu", "2b", 0, 0, 0.5], ["Zn", "2c", 0, 0.5, 0.25], ["Si", "2d", 0, 0.5, 0.75], ["Te", "8g", 0.228, 0.2461, 0.6266]], "relaxed_in": "r²SCAN+rVV10", "starting_structure": "a calculated one from the Open Quantum Materials Database"}, "values": {"host_band_gap_eV": 0.98, "stable_charges": [0, -2], "transition_levels": [{"charges": "0/-2", "above_valence_band_eV": 0.84, "below_conduction_band_eV": 0.14}]}, "ground_state": {"method": "r²SCAN+rVV10", "program": "our DFT code", "energy_above_hull_meV_per_atom": 28, "magnetic_order": "none"}, "notes_on_the_results": {"notes": ["Charges from +2 to −2 were calculated, in a supercell of 48 atoms whose images lie 11.3 Å apart. There, at one mean-value k-point, away from Γ, VASP relaxed 15 defect structures with PBEsol, and then, with r²SCAN+rVV10, the best at each charge that the defect held. A relaxation stops, often at its first step in the second functional, once it is predicted to gain under 4 meV more in the first or 8 meV in the second, and that gain is counted. One that runs out of steps may have up to 50 meV left. The size correction (after Kumagai and Oba) uses a static permittivity of 11.1 to 11.9 by axis, from our DFT code's perturbation theory with r²SCAN. That functional gives this crystal a direct gap of only 0.48 eV, so the permittivity is a rough one, from a coarse k-mesh that avoids the points of high symmetry.", "VASP then ran HSE06 on four of the defect's structures and on the perfect cell, with the atoms held. Those are the states that were stable in r²SCAN or might become so, and the hybrid hasn't tested any other charge. The valence-band top is the perfect cell's highest level, moved by HSE06's own step from its k-point to the true top, and the gap of 1.0 eV is HSE06's by our DFT code. These values leave out spin–orbit coupling, which narrows the ground state's gap by 0.17 eV. The step from the perfect cell's highest filled level to the valence-band top is 0.35 eV, by two HSE06 runs in our DFT code on r²SCAN+rVV10's structures: the perfect supercell at its one k-point, and the crystal's own cell on a k-mesh. Having only one k-point shifts that level, usually downwards through the exact exchange, and counting the step from it cancels that error.", "As the Fermi level rises through the gap, the defect's charge goes from 0 to −2. (0/−2) lies 0.84 eV above the valence-band top and 0.14 eV below the conduction-band bottom. It takes more than one electron at once (negative U), and there the charge −1 lies 0.13 eV higher. No positive state was found to be stable in the gap (though the crossing (+2/0) lies only 0.17 eV inside the valence band).", "Counting from the valence-band top, the study from r²SCAN+rVV10's energies, in the same gap, has (0/−2) at 0.72 eV.", "At a charge of 0, one Ag atom nearby moves 2.3 Å, and then has 1 Si at 2.48 Å, 1 Zn at 2.79 Å and 1 Te at 2.90 Å. At a charge of −2, one Zn atom nearby moves 3.1 Å, into the empty site, and then has 1 Si at 2.34 Å, 1 Cu at 2.36 Å and 1 Ag at 2.50 Å.", "That near the conduction-band bottom, and at so high a charge, (0/−2) may not lie in the gap at all, given the error of the correction for the cell's size.", "At a charge of −2 it has in effect become Zn on Te's site beside a vacancy of Zn. No barrier to that change was calculated, so a plain vacancy may persist, with other levels. Only the nearest neighbours are listed, so longer bonds may be left out."]}, "run_times": {"this_property": ["Our DFT code, r²SCAN single point, 2 runs (8 atoms): 7 s (4×4×4 k-mesh) and 31 s (200 k-points) on 4 vCPUs (Intel Xeon).", "Our DFT code, r²SCAN single point with band energies, 3 runs (8 atoms): from 6 s (5×5×5 k-mesh, bands at 3 k-points) to 46 s (5×5×5 k-mesh, bands at 97 k-points) on 4 vCPUs, summing to 63 s.", "Our DFT code, HSE06 single point with band energies (8 atoms, 75 k-points, bands at 2 k-points): 2.1 min on 16 vCPUs (AMD EPYC).", "Our DFT code, HSE06 single point (8 atoms, 75 k-points): 58 s on 16 vCPUs (AMD EPYC).", "Our DFT code, r²SCAN DFPT permittivity and Born charges with their ground state (8 atoms, 4×4×4 k-mesh): 3.7 min on 16 vCPUs (AMD EPYC).", "Our DFT code, r²SCAN DFPT Γ-point phonons with their ground state (8 atoms, 4×4×4 k-mesh): 13 min on 16 vCPUs (AMD EPYC).", "pydefect, finite-size charge corrections, 18 runs: 2 to 3 s each on 4 vCPUs, summing to 40 s.", "Our DFT code, HSE06 single point of the perfect supercell for the step to the valence-band top (48 atoms, 1 k-point): 16 s on 16 vCPUs (Intel Xeon).", "Our DFT code, HSE06 single point with band edges for the step to the valence-band top (8 atoms, 100 k-points): 26 s on 16 vCPUs (Intel Xeon).", "Its runs, timed or not, include those on the perfect crystal, and the semilocal search for the defect's structures."]}}